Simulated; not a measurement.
{"formula": "Zr6NiZn5", "space_group": "Immm", "property": "plasma frequency and Fermi velocity", "method": {"name": "r²SCAN", "program": "The DFT code and BoltzTraP2 26.3.1", "known_error": "In our tests on 28 metals, its plasma frequencies missed the measured ones by 13% in the median and were mostly too high, most of all in the magnets Fe and FeSn, at 1.7 and 2.6 times the measured."}, "notes": ["BoltzTraP2 interpolated the bands from 2800 irreducible k-points. The sums over the Fermi surface are at 300 K, without spin–orbit coupling. The plasma frequency is Drude's, unscreened. All electrons are taken to have one mean free path λ, which isn't calculated. Correlations that make electrons heavier are left out.", "These are the figures of the magnetic order that is given, and can change much with that order.", "The remaining notes are on the crystal's structure and ground state.", "r²SCAN can give a metal moments that are too large, or that the real one lacks, and can choose the wrong order."], "caution": "The crystal's structure or ground state is in some doubt; see the notes after the results.", "values": {"plasma_frequency_eV": 1.85, "rms_fermi_velocity_1e5_m_per_s": 2.79, "resistivity_times_mean_free_path_1e-16_ohm_m2": 43.0, "lowest_plasma_frequency_eV": 1.73, "highest_plasma_frequency_eV": 1.92, "resistivity_times_mean_free_path_along_best_axis_1e-16_ohm_m2": 39.2, "resistivity_times_mean_free_path_along_worst_axis_1e-16_ohm_m2": 50.4, "spin_polarisation_of_current_percent": -4}, "structure": {"cell": {"a": 4.676, "b": 6.622, "c": 14.007}, "sites": [["Zr", "4g", 0, 0.244, 0], ["Zr", "8l", 0, 0.2533, 0.3362], ["Ni", "2b", 0, 0.5, 0.5], ["Zn", "2c", 0.5, 0.5, 0], ["Zn", "4i", 0, 0, 0.1706], ["Zn", "4j", 0.5, 0, 0.333]], "relaxed_in": "r²SCAN", "starting_structure": "a calculated one from the Alexandria database"}, "ground_state": {"method": "r²SCAN", "program": "dft", "energy_above_hull_meV_per_atom": 45, "magnetic_order": "ferromagnetic", "kind_of_order_is_decided_in_this_method": false}, "notes_on_the_results": {"notes": ["The plasma frequency is 1.92 eV along a, 1.90 along b and 1.73 along c, with a root mean square of 1.85.", "The resistivity times λ is 39.2 × 10⁻¹⁶ Ω m² along a, 40.9 along b and 50.4 along c, with a harmonic mean of 43.0.", "The mean plasma frequency is 1.28 eV for the majority spin and 1.33 eV for the minority spin, which add in squares. In these sums the two spins have 0.09 and 0.22 states per eV and atom, with root-mean-square velocities of 3.58 and 2.39 × 10⁵ m/s. With one relaxation time, the current's spin polarisation is 4%, in favour of the minority spin.", "The remaining notes are on the crystal's structure and ground state.", "The magnetic order is undecided, since the lowest states are too close to rank with confidence."]}, "run_times": {"this_property": ["r²SCAN single point with band energies, 13 runs (12 atoms, 432 k-points, spin-polarised): from 28 s (bands at 65 k-points) to 67 s (bands at 700 k-points) on 16 vCPUs (AMD EPYC), summing to 10 min.", "BoltzTraP2, band interpolation and Boltzmann transport, 5 runs (12 atoms, 16 bands): from 5 s (65 irreducible k-points) to 55 s (2,800 irreducible k-points) on 4 vCPUs (Intel Xeon), summing to 84 s.", "Together these used 2.8 vCPU-hours."]}}